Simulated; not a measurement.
{"formula": "CoCrF5", "space_group": "Immm", "property": "surface energy and band edges", "of": {"face": "(1 0 1)", "terminations": ["half a plane of F, with CoF at 0.84 Å beneath it as cut", "half a plane of F, with CrF2 at 0.83 Å beneath it as cut"]}, "method": {"name": "r²SCAN+U (U = 2.3 eV on Co and 1 eV on Cr) on a slab", "program": "dft"}, "notes": ["The cut leaves half of one plane on each side, and a face that ends in a whole plane can have very different values.", "The cut breaks 9.4 Co–F (1.92 to 2.22 Å) and 5.6 Cr–F (1.85 to 1.90 Å) bonds per nm², for the two new faces together.", "The slab's two sides differ, so its energy and stress are their means, and any pair of numbers is in the order of the terminations.", "With a U, the d or f electrons at a face may have several states, and no other was sought.", "The slab is bare and stoichiometric. A learned potential (PET-OMat) chose its cut.", "The remaining notes are on the crystal's structure and ground state.", "In our tests on five chlorides and bromides, the gap in r²SCAN with a U was up to 1.5 eV too narrow. We have tested no fluoride, whose gap may be several eV too narrow.", "r²SCAN+U can choose the wrong magnetic order, or give one to a crystal that really has none."], "caution": "Some of these results are doubtful; see the notes after them.", "structure": {"cell": {"a": 3.707, "b": 6.271, "c": 7.643}, "sites": [["Co", "2a", 0, 0, 0], ["Cr", "2c", 0.5, 0.5, 0], ["F", "2d", 0.5, 0, 0.5], ["F", "4h", 0, 0.306, 0.5], ["F", "4i", 0, 0, 0.2513]], "relaxed_in": "r²SCAN+U (U = 2.3 eV on Co and 1 eV on Cr)", "starting_structure": "a calculated one from the Alexandria database", "slab": {"atoms": 84, "thickness_A": 20.0, "surface_cell": {"a": 5.28, "b": 10.32, "gamma": 102.2}}}, "values": {"mean_surface_energy_J_per_m2": null, "ionisation_energy_eV": null, "electron_affinity_eV": null}, "ground_state": {"method": "r²SCAN+U", "program": "dft", "energy_above_hull_meV_per_atom": 68, "magnetic_order": "antiferromagnetic"}, "notes_on_the_results": {"notes": ["As cut, the slab has an electric field inside, from a polar cut or from charge that passes between its sides, and it wasn't relaxed. Another termination of this face needn't have one. Such a field tilts a slab's levels, and makes its energy depend on its thickness. So its figures are unreliable, and none is given as a value.", "The remaining notes are on the crystal's structure and ground state.", "Another structure of this formula, one built by analogy in space group C2/c, lies 7 meV per atom below the crystal."], "on_the_method": {"known_error": "None applies, since it gives no value."}}, "run_times": {"this_property": ["The learned potential PET-OMat, first guess at the structure, which DFT may not use (14 atoms): 11 s on 4 vCPUs (AMD EPYC).", "The learned potential PET-OMat, screening and relaxations of candidate slabs, 5 runs: from 96 s (at most 96 atoms, 1 face) to 11 min (at most 96 atoms, 12 faces) on 16 vCPUs (AMD EPYC), summing to 22 min.", "r²SCAN+U relaxation in a fixed cell, 10 runs (spin-polarised): from 52 s (14 atoms, 64 k-points, 7 steps) to 28 min (70 atoms, 9 k-points, cell with vacuum, 24 steps) on 16 vCPUs (Intel Xeon), summing to 1.9 h.", "r²SCAN+U single point, 3 runs (14 atoms, spin-polarised): from 20 s (63 k-points) to 25 s (64 k-points) on 4 vCPUs (Intel Xeon), summing to 67 s.", "r²SCAN+U single point, 12 runs (spin-polarised): from 69 s (56 atoms, 9 k-points, cell with vacuum) to 41 min (84 atoms, 66 k-points, cell with vacuum) on 16 vCPUs (Intel Xeon), summing to 77 min.", "r²SCAN+U single point (84 atoms, 66 k-points, spin-polarised, cell with vacuum): 27 min on 32 vCPUs (Intel Xeon).", "r²SCAN+U single point with band energies, 3 runs (9 k-points, bands at 20 k-points, spin-polarised, cell with vacuum): from 5.1 min (70 atoms) to 6.2 min (84 atoms) on 16 vCPUs (Intel Xeon), summing to 17 min.", "r²SCAN+U single point with band energies (14 atoms, 45 k-points, bands at 1 k-point, spin-polarised): 14 s on 4 vCPUs (Intel Xeon).", "HSE06 single point with band energies (14 atoms, 45 k-points, bands at 4 k-points, spin-polarised): 40 s on 16 vCPUs (Intel Xeon).", "HSE06 single point, with its SCF unconverged (56 atoms, 4 k-points, spin-polarised, cell with vacuum): 7.4 min on 16 vCPUs (AMD EPYC).", "HSE06 single point (56 atoms, 4 k-points, spin-polarised, cell with vacuum): 3.0 h on 16 vCPUs (Intel Xeon).", "Together these used 125 vCPU-hours.", "These runs were for 6 cuts of its faces together."]}}